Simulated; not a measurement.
{"formula": "K3TeF7", "space_group": "Cm", "property": "orbital make-up of the electronic states", "method": {"name": "r²SCAN, with Löwdin's projections of the states", "program": "our DFT code", "known_error": "In our tests on 61 crystals, our DFT code and VASP agreed within 0.05 eV on a centre and 1 point on a share nine times in ten, but another choice of orbitals often changes a share by 10 to 60% of itself, and typically moves a centre by 0.1 eV, or by 0.3 for an early metal's d and 0.7 for a metal's p."}, "notes": ["Our DFT code projects the states on free atoms' orbitals, made orthogonal by Löwdin's method, and our own script averages over energy, so counts and shares are approximate.", "A shell's centre is the mean energy of the middle 80% of its filled states, over all its element's atoms, and its marks are the means around their 10% and 90% points. Its count includes its share of the bonds, so a formally empty shell has one too.", "What a shell has below the lowest energy that is counted, as in the 2s bands of N, O and F, is left out, so its count can be short.", "Energies are from the valence-band top, and states are counted down to −12 eV, or −17 for K 3p and Te 5s. A shell may have gaps between its marks, so its centre is a mean and needn't be a level. Weight in a distant band can pull a mark far out, and the centre too.", "The shares of the highest filled and the lowest empty state are means over any states that are degenerate with them. Those within 0.3 eV can differ, since a flatter band nearby can outweigh that state.", "The rest of the states lies in shells that aren't named, such as most elements' outer s, or in no orbital, as between the atoms. Most metals' empty p shells aren't projected on, so their neighbours' counts and shares take in part of that weight.", "These states are calculated without spin–orbit coupling, which would split Te 5p.", "The remaining notes are on the crystal's structure and ground state.", "The gap of a halide in r²SCAN is typically 25 to 35% too narrow, by our tests.", "With spin–orbit coupling a gap in r²SCAN is usually too narrow, so it needn't be nearer the real one than the gap without."], "values": {"filled_shells": {"K 3p": {"electrons_per_atom": 6.0, "centre_eV": -11.24, "lower_mark_eV": -11.5, "upper_mark_eV": -11.0}, "Te 5s": {"electrons_per_atom": 1.7, "centre_eV": -7.96, "lower_mark_eV": -10.9, "upper_mark_eV": -0.1}, "Te 5p": {"electrons_per_atom": 1.4, "centre_eV": -5.61, "lower_mark_eV": -5.8, "upper_mark_eV": -4.4}, "F 2p": {"electrons_per_atom": 5.7, "centre_eV": -3.11, "lower_mark_eV": -5.2, "upper_mark_eV": -1.6}}, "shares_within_0.3_eV_of_the_valence_band_top_percent": {"F 2p": 71, "Te 5s": 24, "Te 5p": 1, "the rest": 4}, "shares_within_0.3_eV_of_the_conduction_band_bottom_percent": {"Te 5p": 54, "F 2p": 20, "the rest": 26}, "shares_of_the_highest_filled_state_percent": {"F 2p": 71, "Te 5s": 26, "Te 5p": 1, "the rest": 1}, "shares_of_the_lowest_empty_state_percent": {"Te 5p": 49, "F 2p": 18, "the rest": 33}}, "structure": {"cell": {"a": 8.548, "b": 8.496, "c": 6.839, "beta": 124.13}, "sites": [["K", "2a", 0, 0, 0], ["K", "4b", 0.0129, 0.2632, 0.5368], ["Te", "2a", 0.4602, 0, 1.0011], ["F", "2a", 0.1194, 0, 0.7353], ["F", "2a", 0.367, 0, 0.2435], ["F", "2a", 0.6432, 0, 0.9002], ["F", "4b", 0.1448, 0.3443, 0.2479], ["F", "4b", 0.3831, 0.2203, 0.8024]], "relaxed_in": "r²SCAN", "starting_structure": "a calculated one from the Alexandria database"}, "ground_state": {"method": "r²SCAN", "program": "our DFT code", "energy_above_hull_meV_per_atom": 31, "magnetic_order": "none"}, "notes_on_the_results": {"notes": ["The highest energy at which K 3p holds most of the states is −11.01 eV, and the next band begins 0.35 eV above that."]}, "run_times": {"this_property": ["Our DFT code, r²SCAN single point with density of states (11 atoms, 5×5×5 k-mesh, 10×10×10 k-mesh for the density of states): 19 s on 16 vCPUs (AMD EPYC)."]}}